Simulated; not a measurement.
{"series": "F, at the dangling bond that H158 leaves in a stack of Si₃N₄ on the polar faces of Al₀.₂₅Ga₀.₇₅N, and in stacks of the same bonding, by the channel's share of Al", "what_changes": "the channel's share of Al", "about": "These values are gathered from the members' own records, and the series may have further members that aren't given here. A pair of members is compared in the methods that have both. The methods disagree on it if two put it in opposite orders, each by more than any stated margin, and it's otherwise too close to tell if one is within that margin. Signs are counted likewise. A percentage is null where the mean size is within the margin. Agreement between methods doesn't show that they're right.", "quantities": [{"quantity": "the binding energy against the free atoms or radicals, in eV, with the Fermi level at mid-gap in the material that each member names", "methods_and_checks": [{"for": ["0%: a dangling bond on N, backed by two Si and one Ga, with GaN"], "about": "Plane-wave PAW DFT, with waves that fade out about a cutoff of 510 eV and end at 561, the one k-point (¼, ¼, ¼) and 0.01 eV of Gaussian smearing. The meta-GGA r²SCAN and the screened hybrid HSE06 each relaxed all the atoms, at a fixed lattice. The learned potential PET-MAD proposed the forms. Each defect is in its lowest held charge, and a group such as OH is whole unless a note says otherwise. A layer's band edges are calculated apart, in the same functional on a k-mesh, and lined up by the potential at its inner atoms. They are the bulk material's, and lack a thin layer's confinement, though a monolayer's are those of the lone sheet. A crystal's have r²SCAN's shift from spin–orbit coupling, which nothing else has, and a glass's lie in the tails of its bands. Against 10 measured activation energies of H₂'s reaction with dangling bonds and of the H's loss, with zero-point terms, HSE06 was 0.35 eV off on average (16% of their size). That missed our marks, but beat predicting no change between like cases. The others' mean misses were: HISS 0.36 eV (17%), r²SCAN 0.39 eV (18%). At the Si and Ge of a channel, its barriers counted from H₂ in the gas were on average 0.33 eV too low (21%), and its energies to free an H atom 0.48 eV too high (18%). Some of the measured barriers count from H₂ dissolved in the oxide, which could move that first error by 0.1 eV (6%) either way. Those are all in Si, SiGe, SiC or SiO₂, and no other material's, passivant's or step's energy was checked. r²SCAN's anharmonic X–H stretches were on average 2.6% from 12 measured ones, some of them on free surfaces. That failed our check, as it did no better between like cases than predicting no change. Against 10 measured levels of dangling bonds at Si and SiC under SiO₂, HSE06 was 0.58 eV off on average (28% of the gap). That failed our check, as it did no better between like cases than predicting no change. On Si its +1/0 levels were on average 0.31 eV too low (28%), and its 0/−1 levels 0.13 eV too high (12%). On SiC those of a C adatom over a second-layer C, which may not be the measured centre, were 2.01 eV too high (62%). On the hollow site, which was tried afterwards, its +1/0 level was 0.43 eV too low (13%), and its 0/−1 level 0.92 eV too high (28%). Against 46 measured levels of main-group defects in bulk crystals, placed in the middle of such stacks' channels, HSE06 gave a value for 43, and was 0.13 eV off on average (7% of the gap). That missed our marks, but beat predicting no change between like cases. Against 24 measured levels of transition metals placed likewise, HSE06 was 0.18 eV off on average (13% of the gap). That passed our check. Against 9 measured levels in insulators, which are less surely assigned, HSE06 gave a value for 7, and was 0.54 eV off on average (8% of the insulator's calculated gap), mostly too low. That missed our marks, but beat predicting no change between like cases. Against 36 measured valence offsets at insulators, HSE06 was 0.73 eV off on average (36% of their size), mostly too low. That missed our marks, but beat predicting no change between like cases. HSE06's isotropic hyperfine couplings were a median of 22% from 9 measured ones. That missed our marks, but beat predicting no change between like cases. For Si₃N₄ on the polar faces of GaN, the HSE06 barrier for holes from amorphous Si₃N₄ into GaN, at its (0001) face, is 0.10 eV (23%) over the median of 4 laboratories' measurements, which span 1.6 eV. For Si₃N₄ on the polar faces of GaN, the HSE06 barrier for holes from GaN into amorphous Si₃N₄, at its (000-1) face, is 0.51 eV (11% of the latter layer's calculated gap) under the median of 2 laboratories' measurements. At the nitride's K centre (a dangling bond on Si with three N behind it), HSE06 had the neutral's spin on that Si, as measured, at 6 of 6 sites, and the measured negative U at 2 of 6 sites (with no value at 1). The mean of its two levels was 1.22 eV too low (27% of the gap). This is no independent check. "}, {"for": ["25%: a dangling bond on N, backed by two Si and one Ga, with Al₀.₂₅Ga₀.₇₅N"], "about": "Plane-wave PAW DFT, with waves that fade out about a cutoff of 510 eV and end at 561, the one k-point (¼, ¼, ¼) and 0.01 eV of Gaussian smearing. The meta-GGA r²SCAN and the screened hybrid HSE06 each relaxed all the atoms, at a fixed lattice. The learned potential PET-MAD proposed the forms. Each defect is in its lowest held charge, and a group such as OH is whole unless a note says otherwise. A layer's band edges are calculated apart, in the same functional on a k-mesh, and lined up by the potential at its inner atoms. They are the bulk material's, and lack a thin layer's confinement, though a monolayer's are those of the lone sheet. A crystal's have r²SCAN's shift from spin–orbit coupling, which nothing else has, and a glass's lie in the tails of its bands. Against 10 measured activation energies of H₂'s reaction with dangling bonds and of the H's loss, with zero-point terms, HSE06 was 0.35 eV off on average (16% of their size). That missed our marks, but beat predicting no change between like cases. The others' mean misses were: HISS 0.36 eV (17%), r²SCAN 0.39 eV (18%). At the Si and Ge of a channel, its barriers counted from H₂ in the gas were on average 0.33 eV too low (21%), and its energies to free an H atom 0.48 eV too high (18%). Some of the measured barriers count from H₂ dissolved in the oxide, which could move that first error by 0.1 eV (6%) either way. Those are all in Si, SiGe, SiC or SiO₂, and no other material's, passivant's or step's energy was checked. r²SCAN's anharmonic X–H stretches were on average 2.6% from 12 measured ones, some of them on free surfaces. That failed our check, as it did no better between like cases than predicting no change. Against 10 measured levels of dangling bonds at Si and SiC under SiO₂, HSE06 was 0.58 eV off on average (28% of the gap). That failed our check, as it did no better between like cases than predicting no change. On Si its +1/0 levels were on average 0.31 eV too low (28%), and its 0/−1 levels 0.13 eV too high (12%). On SiC those of a C adatom over a second-layer C, which may not be the measured centre, were 2.01 eV too high (62%). On the hollow site, which was tried afterwards, its +1/0 level was 0.43 eV too low (13%), and its 0/−1 level 0.92 eV too high (28%). Against 46 measured levels of main-group defects in bulk crystals, placed in the middle of such stacks' channels, HSE06 gave a value for 43, and was 0.13 eV off on average (7% of the gap). That missed our marks, but beat predicting no change between like cases. Against 24 measured levels of transition metals placed likewise, HSE06 was 0.18 eV off on average (13% of the gap). That passed our check. Against 9 measured levels in insulators, which are less surely assigned, HSE06 gave a value for 7, and was 0.54 eV off on average (8% of the insulator's calculated gap), mostly too low. That missed our marks, but beat predicting no change between like cases. Against 36 measured valence offsets at insulators, HSE06 was 0.73 eV off on average (36% of their size), mostly too low. That missed our marks, but beat predicting no change between like cases. HSE06's isotropic hyperfine couplings were a median of 22% from 9 measured ones. That missed our marks, but beat predicting no change between like cases. For Si₃N₄ on the polar faces of Al₀.₂₅Ga₀.₇₅N, the HSE06 barrier for holes from Al₀.₂₅Ga₀.₇₅N into amorphous Si₃N₄, at its (0001) face, is 0.83 eV (19% of the latter layer's calculated gap) under one laboratory's measurement. For Si₃N₄ on the polar faces of Al₀.₂₅Ga₀.₇₅N, the HSE06 barrier for electrons from Al₀.₂₅Ga₀.₇₅N into amorphous Si₃N₄, at its (0001) face, is 0.70 eV (94%) over one laboratory's measurement. At the nitride's K centre (a dangling bond on Si with three N behind it), HSE06 had the neutral's spin on that Si, as measured, at 6 of 6 sites, and the measured negative U at 2 of 6 sites (with no value at 1). The mean of its two levels was 1.22 eV too low (27% of the gap). This is no independent check. "}], "members": [{"member": "0%: a dangling bond on N, backed by two Si and one Ga, with GaN", "note": "At mid-gap HSE06 has the charge −1 when bare, and 0 with the passivant. The stack was built round an H atom at this site, so a larger passivant may have less room than one that was there as the insulator grew. ", "HSE06": 1.22, "HISS": 1.07, "r²SCAN": 1.28}, {"member": "25%: a dangling bond on N, backed by two Si and one Ga, with Al₀.₂₅Ga₀.₇₅N", "note": "At mid-gap HSE06 has the charge −1 when bare, and −1 with the passivant. The stack was built round an H atom at this site, so a larger passivant may have less room than one that was there as the insulator grew. In HSE06's charge −1 the passivant has left the defect's own atoms, and bonds to Si214. In HSE06's charge −2 the passivant has left the defect's own atoms, and bonds to Si214. With the passivant: In HSE06's charge −1 and −2 every held start rebonded, so that the defect left the site at which it was made, or spread into the glass. A level to a charge that stayed includes that rearrangement, which needn't be undone when the carrier returns. With the passivant: In r²SCAN charge 0 lies 0.46 eV lower, by its relaxation alone, once the defect has moved to a site nearby, which isn't counted here. ", "HSE06": 1.78, "HISS": 1.96, "r²SCAN": 2.19}], "agreement": {"margin": 0.05, "all methods": {"on_each_member's_sign": {"agree": 2, "disagree": 0}, "on_each_pair's_order": {"agree": 1, "disagree": 0}}, "HISS against HSE06": {"on_each_member's_sign": {"agree": 2, "disagree": 0}, "on_each_pair's_order": {"agree": 1, "disagree": 0}, "mean_difference": 0.015, "mean_absolute_difference_as_percent_of_the_mean_size": 11.0, "mean_absolute_difference_in_changes_between_members_as_percent_of_their_mean_size": 58.9}, "r²SCAN against HSE06": {"on_each_member's_sign": {"agree": 2, "disagree": 0}, "on_each_pair's_order": {"agree": 1, "disagree": 0}, "mean_difference": 0.235, "mean_absolute_difference_as_percent_of_the_mean_size": 15.7, "mean_absolute_difference_in_changes_between_members_as_percent_of_their_mean_size": 62.5}}}, {"quantity": "the energy that passivation takes up, in eV, with atoms exchanged with their elements and the Fermi level at mid-gap in the material that each member names", "methods_and_checks": [{"for": ["0%: a dangling bond on N, backed by two Si and one Ga, with GaN"], "about": "Plane-wave PAW DFT, with waves that fade out about a cutoff of 510 eV and end at 561, the one k-point (¼, ¼, ¼) and 0.01 eV of Gaussian smearing. The meta-GGA r²SCAN and the screened hybrid HSE06 each relaxed all the atoms, at a fixed lattice. The learned potential PET-MAD proposed the forms. Each defect is in its lowest held charge, and a group such as OH is whole unless a note says otherwise. A layer's band edges are calculated apart, in the same functional on a k-mesh, and lined up by the potential at its inner atoms. They are the bulk material's, and lack a thin layer's confinement, though a monolayer's are those of the lone sheet. A crystal's have r²SCAN's shift from spin–orbit coupling, which nothing else has, and a glass's lie in the tails of its bands. Against 10 measured activation energies of H₂'s reaction with dangling bonds and of the H's loss, with zero-point terms, HSE06 was 0.35 eV off on average (16% of their size). That missed our marks, but beat predicting no change between like cases. The others' mean misses were: HISS 0.36 eV (17%), r²SCAN 0.39 eV (18%). At the Si and Ge of a channel, its barriers counted from H₂ in the gas were on average 0.33 eV too low (21%), and its energies to free an H atom 0.48 eV too high (18%). Some of the measured barriers count from H₂ dissolved in the oxide, which could move that first error by 0.1 eV (6%) either way. Those are all in Si, SiGe, SiC or SiO₂, and no other material's, passivant's or step's energy was checked. r²SCAN's anharmonic X–H stretches were on average 2.6% from 12 measured ones, some of them on free surfaces. That failed our check, as it did no better between like cases than predicting no change. Against 10 measured levels of dangling bonds at Si and SiC under SiO₂, HSE06 was 0.58 eV off on average (28% of the gap). That failed our check, as it did no better between like cases than predicting no change. On Si its +1/0 levels were on average 0.31 eV too low (28%), and its 0/−1 levels 0.13 eV too high (12%). On SiC those of a C adatom over a second-layer C, which may not be the measured centre, were 2.01 eV too high (62%). On the hollow site, which was tried afterwards, its +1/0 level was 0.43 eV too low (13%), and its 0/−1 level 0.92 eV too high (28%). Against 46 measured levels of main-group defects in bulk crystals, placed in the middle of such stacks' channels, HSE06 gave a value for 43, and was 0.13 eV off on average (7% of the gap). That missed our marks, but beat predicting no change between like cases. Against 24 measured levels of transition metals placed likewise, HSE06 was 0.18 eV off on average (13% of the gap). That passed our check. Against 9 measured levels in insulators, which are less surely assigned, HSE06 gave a value for 7, and was 0.54 eV off on average (8% of the insulator's calculated gap), mostly too low. That missed our marks, but beat predicting no change between like cases. Against 36 measured valence offsets at insulators, HSE06 was 0.73 eV off on average (36% of their size), mostly too low. That missed our marks, but beat predicting no change between like cases. HSE06's isotropic hyperfine couplings were a median of 22% from 9 measured ones. That missed our marks, but beat predicting no change between like cases. For Si₃N₄ on the polar faces of GaN, the HSE06 barrier for holes from amorphous Si₃N₄ into GaN, at its (0001) face, is 0.10 eV (23%) over the median of 4 laboratories' measurements, which span 1.6 eV. For Si₃N₄ on the polar faces of GaN, the HSE06 barrier for holes from GaN into amorphous Si₃N₄, at its (000-1) face, is 0.51 eV (11% of the latter layer's calculated gap) under the median of 2 laboratories' measurements. At the nitride's K centre (a dangling bond on Si with three N behind it), HSE06 had the neutral's spin on that Si, as measured, at 6 of 6 sites, and the measured negative U at 2 of 6 sites (with no value at 1). The mean of its two levels was 1.22 eV too low (27% of the gap). This is no independent check. "}, {"for": ["25%: a dangling bond on N, backed by two Si and one Ga, with Al₀.₂₅Ga₀.₇₅N"], "about": "Plane-wave PAW DFT, with waves that fade out about a cutoff of 510 eV and end at 561, the one k-point (¼, ¼, ¼) and 0.01 eV of Gaussian smearing. The meta-GGA r²SCAN and the screened hybrid HSE06 each relaxed all the atoms, at a fixed lattice. The learned potential PET-MAD proposed the forms. Each defect is in its lowest held charge, and a group such as OH is whole unless a note says otherwise. A layer's band edges are calculated apart, in the same functional on a k-mesh, and lined up by the potential at its inner atoms. They are the bulk material's, and lack a thin layer's confinement, though a monolayer's are those of the lone sheet. A crystal's have r²SCAN's shift from spin–orbit coupling, which nothing else has, and a glass's lie in the tails of its bands. Against 10 measured activation energies of H₂'s reaction with dangling bonds and of the H's loss, with zero-point terms, HSE06 was 0.35 eV off on average (16% of their size). That missed our marks, but beat predicting no change between like cases. The others' mean misses were: HISS 0.36 eV (17%), r²SCAN 0.39 eV (18%). At the Si and Ge of a channel, its barriers counted from H₂ in the gas were on average 0.33 eV too low (21%), and its energies to free an H atom 0.48 eV too high (18%). Some of the measured barriers count from H₂ dissolved in the oxide, which could move that first error by 0.1 eV (6%) either way. Those are all in Si, SiGe, SiC or SiO₂, and no other material's, passivant's or step's energy was checked. r²SCAN's anharmonic X–H stretches were on average 2.6% from 12 measured ones, some of them on free surfaces. That failed our check, as it did no better between like cases than predicting no change. Against 10 measured levels of dangling bonds at Si and SiC under SiO₂, HSE06 was 0.58 eV off on average (28% of the gap). That failed our check, as it did no better between like cases than predicting no change. On Si its +1/0 levels were on average 0.31 eV too low (28%), and its 0/−1 levels 0.13 eV too high (12%). On SiC those of a C adatom over a second-layer C, which may not be the measured centre, were 2.01 eV too high (62%). On the hollow site, which was tried afterwards, its +1/0 level was 0.43 eV too low (13%), and its 0/−1 level 0.92 eV too high (28%). Against 46 measured levels of main-group defects in bulk crystals, placed in the middle of such stacks' channels, HSE06 gave a value for 43, and was 0.13 eV off on average (7% of the gap). That missed our marks, but beat predicting no change between like cases. Against 24 measured levels of transition metals placed likewise, HSE06 was 0.18 eV off on average (13% of the gap). That passed our check. Against 9 measured levels in insulators, which are less surely assigned, HSE06 gave a value for 7, and was 0.54 eV off on average (8% of the insulator's calculated gap), mostly too low. That missed our marks, but beat predicting no change between like cases. Against 36 measured valence offsets at insulators, HSE06 was 0.73 eV off on average (36% of their size), mostly too low. That missed our marks, but beat predicting no change between like cases. HSE06's isotropic hyperfine couplings were a median of 22% from 9 measured ones. That missed our marks, but beat predicting no change between like cases. For Si₃N₄ on the polar faces of Al₀.₂₅Ga₀.₇₅N, the HSE06 barrier for holes from Al₀.₂₅Ga₀.₇₅N into amorphous Si₃N₄, at its (0001) face, is 0.83 eV (19% of the latter layer's calculated gap) under one laboratory's measurement. For Si₃N₄ on the polar faces of Al₀.₂₅Ga₀.₇₅N, the HSE06 barrier for electrons from Al₀.₂₅Ga₀.₇₅N into amorphous Si₃N₄, at its (0001) face, is 0.70 eV (94%) over one laboratory's measurement. At the nitride's K centre (a dangling bond on Si with three N behind it), HSE06 had the neutral's spin on that Si, as measured, at 6 of 6 sites, and the measured negative U at 2 of 6 sites (with no value at 1). The mean of its two levels was 1.22 eV too low (27% of the gap). This is no independent check. "}], "members": [{"member": "0%: a dangling bond on N, backed by two Si and one Ga, with GaN", "note": "At mid-gap HSE06 has the charge −1 when bare, and 0 with the passivant. The stack was built round an H atom at this site, so a larger passivant may have less room than one that was there as the insulator grew. ", "HSE06": -0.44, "HISS": -0.42, "r²SCAN": -0.42}, {"member": "25%: a dangling bond on N, backed by two Si and one Ga, with Al₀.₂₅Ga₀.₇₅N", "note": "At mid-gap HSE06 has the charge −1 when bare, and −1 with the passivant. The stack was built round an H atom at this site, so a larger passivant may have less room than one that was there as the insulator grew. In HSE06's charge −1 the passivant has left the defect's own atoms, and bonds to Si214. In HSE06's charge −2 the passivant has left the defect's own atoms, and bonds to Si214. With the passivant: In HSE06's charge −1 and −2 every held start rebonded, so that the defect left the site at which it was made, or spread into the glass. A level to a charge that stayed includes that rearrangement, which needn't be undone when the carrier returns. With the passivant: In r²SCAN charge 0 lies 0.46 eV lower, by its relaxation alone, once the defect has moved to a site nearby, which isn't counted here. ", "HSE06": -1.01, "HISS": -1.31, "r²SCAN": -1.34}], "agreement": {"margin": 0.05, "all methods": {"on_each_member's_sign": {"agree": 2, "disagree": 0}, "on_each_pair's_order": {"agree": 1, "disagree": 0}}, "HISS against HSE06": {"on_each_member's_sign": {"agree": 2, "disagree": 0}, "on_each_pair's_order": {"agree": 1, "disagree": 0}, "mean_difference": -0.14, "mean_absolute_difference_as_percent_of_the_mean_size": 22.1, "mean_absolute_difference_in_changes_between_members_as_percent_of_their_mean_size": 56.1}, "r²SCAN against HSE06": {"on_each_member's_sign": {"agree": 2, "disagree": 0}, "on_each_pair's_order": {"agree": 1, "disagree": 0}, "mean_difference": -0.155, "mean_absolute_difference_as_percent_of_the_mean_size": 24.1, "mean_absolute_difference_in_changes_between_members_as_percent_of_their_mean_size": 61.4}}}]}